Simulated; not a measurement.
{"formula": "V2Ru3Pd3", "space_group": "Pmmm", "property": "electric field gradients and quadrupole couplings", "method": {"name": "r²SCAN", "program": "our DFT code", "known_error": "In our tests on 74 crystals, 83 quadrupole couplings of various elements lay typically 10% from the measured ones, and within 25% four times in five, though small ones can be far off."}, "notes": ["The gradients are for atoms at rest. Vzz is the tensor's principal value of largest size. A coupling is the size of eQVzz/h, for the isotope's tabulated quadrupole moment Q (Stone, IAEA, INDC(NDS)-0833, 2021). A site's number counts its element's sites in the structure's order."], "caution": "Some of these results are doubtful; see the notes after them.", "structure": {"cell": {"a": 3.798, "b": 3.904, "c": 7.428}, "sites": [["V", "2q", 0, 0, 0.2416], ["Ru", "1b", 0.5, 0, 0], ["Ru", "1d", 0.5, 0, 0.5], ["Ru", "1e", 0, 0.5, 0], ["Pd", "1g", 0, 0.5, 0.5], ["Pd", "2t", 0.5, 0.5, 0.2496]], "relaxed_in": "r²SCAN", "starting_structure": "a guess, made by putting other elements into a known structure and scaling its cell"}, "values": {"sites": {"V": {"Vzz_1e21_V_per_m2": 0.93, "asymmetry": 0.86, "Vzz_axis": "along b", "isotope": "51V", "quadrupole_coupling_size_MHz": 1.17, "highest_NQR_line_MHz": 0.231}, "Ru1": {"Vzz_1e21_V_per_m2": -2.52, "asymmetry": 0.18, "isotope": "101Ru", "quadrupole_coupling_size_MHz": 28.0, "highest_NQR_line_MHz": 8.34}, "Ru2": {"Vzz_1e21_V_per_m2": -4.33, "asymmetry": 0.21, "isotope": "101Ru", "quadrupole_coupling_size_MHz": 48.1, "highest_NQR_line_MHz": 14.3}, "Ru3": {"Vzz_1e21_V_per_m2": -0.68, "asymmetry": 0.88, "isotope": "101Ru", "quadrupole_coupling_size_MHz": 7.59, "highest_NQR_line_MHz": 2.05}, "Pd1": {"Vzz_1e21_V_per_m2": 3.72, "asymmetry": 0.59, "isotope": "105Pd", "quadrupole_coupling_size_MHz": 59.4, "highest_NQR_line_MHz": 16.8}, "Pd2": {"Vzz_1e21_V_per_m2": 1.68, "asymmetry": 0.43, "isotope": "105Pd", "quadrupole_coupling_size_MHz": 26.8, "highest_NQR_line_MHz": 7.77}}}, "ground_state": {"method": "r²SCAN", "program": "our DFT code", "energy_above_hull_meV_per_atom": 113, "magnetic_order": "none"}, "notes_on_the_results": {"notes": ["By Löwdin's projections, V's d orbitals hold 3.79 electrons, and dxy + dx²−y² − (dxz + dyz)/2 − dz² is +0.06, with z along the axis of Vzz. These counts move charge from anions to cations, so they compare only between sites with like neighbours, and to about 0.03 electron. A positive imbalance makes Vzz more positive, but uneven p orbitals, which aren't counted, often outweigh it.", "The gradient at Pd1 and Pd2 is what is left of large parts that cancel. In our repeats of gradients over 0.3 × 10²¹ V/m² that passed our other checks, our DFT code's and VASP's sizes differed by over a quarter at 3 of 36 sites of Pd and 12 of 55 of Pt.", "At Ru1, Ru2, Ru3, Pd1 and Pd2, a coarser mesh of k-points may change the gradient by up to a quarter, or by 0.04 × 10²¹ V/m² where it is small.", "Where the asymmetry is near 1, Vzz's sign and axis say little."]}, "run_times": {"this_property": ["Our DFT code, r²SCAN single point with electric field gradients, 2 runs (8 atoms): 20 s (1,764 k-points) and 30 s (3,600 k-points) on 16 vCPUs (AMD EPYC).", "Our DFT code, r²SCAN single point (8 atoms, 800 k-points): 37 s on 4 vCPUs (AMD EPYC).", "Together these used 16 vCPU-minutes."]}}